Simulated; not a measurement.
{"formula": "Ca2Pd2As", "space_group": "Immm", "property": "orbital make-up of the electronic states", "method": {"name": "r²SCAN, with Löwdin's projections of the states", "program": "our DFT code", "known_error": "In our tests on 61 crystals, our DFT code and VASP agreed within 0.05 eV on a centre and 1 point on a share nine times in ten, but another choice of orbitals often changes a share by 10 to 60% of itself, and typically moves a centre by 0.1 eV, or by 0.3 for an early metal's d and 0.7 for a metal's p."}, "notes": ["Our DFT code projects the states on free atoms' orbitals, made orthogonal by Löwdin's method, and our own script averages over energy, so counts and shares are approximate.", "A shell's centre is the mean energy of the middle 80% of its filled states, over all its element's atoms, and its marks are the means around their 10% and 90% points. Its count includes its share of the bonds, so a formally empty shell has one too.", "Energies are from the Fermi level, and states are counted down to −12 eV, or −17 for As 4s and As 4p. A shell may have gaps between its marks, so its centre is a mean and needn't be a level. Weight in a distant band can pull a mark far out, and the centre too.", "Densities of states are of both spins, and are converged to about 5%, except beside narrow peaks and in dips. Those at the Fermi level are averaged over about 0.1 eV, so beside a steep edge they take in its tail.", "The rest of the states lies in shells that aren't named, such as most elements' outer s, or in no orbital, as between the atoms. Most metals' empty p shells aren't projected on, so their neighbours' counts and shares take in part of that weight.", "The empty d shell of Ca is projected on for the shares, and not for the counts.", "The d shell of Ca is wide enough to take in part of the neighbours' states, so its weight at the Fermi level can be too high."], "structure": {"cell": {"a": 4.402, "b": 5.537, "c": 8.557}, "sites": [["Ca", "4i", 0, 0, 0.3042], ["Pd", "4g", 0, 0.2542, 0], ["As", "2b", 0, 0.5, 0.5]], "relaxed_in": "r²SCAN", "starting_structure": "a calculated one from the Alexandria database"}, "values": {"filled_shells": {"Pd 4d": {"electrons_per_atom": 9.5, "centre_eV": -3.13, "lower_mark_eV": -4.5, "upper_mark_eV": -1.8}, "As 4s": {"electrons_per_atom": 1.8, "centre_eV": -11.22, "lower_mark_eV": -11.7, "upper_mark_eV": -5.4}, "As 4p": {"electrons_per_atom": 4.3, "centre_eV": -3.27, "lower_mark_eV": -5.3, "upper_mark_eV": -0.7}}, "states_at_the_fermi_level_per_eV_per_atom": 0.22, "mean_states_per_eV_per_atom_in_ranges_from_the_fermi_level": {"−1.5 to 0 eV": 0.47, "−0.3 to 0 eV": 0.29, "0 to 0.3 eV": 0.2, "0 to 1.5 eV": 0.38}, "shares_at_the_fermi_level_percent": {"As 4p": 29, "Ca 3d": 26, "Pd 4d": 26, "As 4s": 1, "the rest": 18}, "states_at_the_fermi_level_per_eV_per_atom_of_its_element": {"Ca 3d": 0.14, "Pd 4d": 0.14, "As 4s": 0.014, "As 4p": 0.32}}, "ground_state": {"method": "r²SCAN", "program": "our DFT code", "energy_above_hull_meV_per_atom": 80, "magnetic_order": "none"}, "notes_on_the_results": {"notes": ["Within 1.5 eV of the Fermi level the density of states, per eV and atom and averaged over about 0.1 eV, is highest (0.70) at −1.35 eV. Within 1.5 eV of the Fermi level it is lowest (0.20) at +0.15 eV."]}, "run_times": {"this_property": ["Our DFT code, r²SCAN single point with density of states, 2 runs (5 atoms, 9×9×9 k-mesh, 17×17×17 k-mesh for the density of states): 17 to 22 s each on 16 vCPUs (AMD EPYC).", "Of these, the runs added for the analysis of the shells (methods run: r²SCAN) used 4.5 vCPU-minutes.", "Of these, the runs added for the analysis of the Fermi level (methods run: r²SCAN) used 5.9 vCPU-minutes.", "A calculation may also rest on runs that weren't added for it."]}}